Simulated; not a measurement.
{"formula": "LaZnAl2", "space_group": "Pnma", "property": "relaxed structure and formation energy", "method": {"name": "r²SCAN", "program": "dft", "known_error": "On alloys and other crystals with few anions or none in our tests, it missed measured formation enthalpies by 0.05 eV per atom and volumes by 1.5% on average. Its competing phases and elements may have used any of our builds. Put on one zero, their energies agreed within 0.13 meV per atom in nine of ten, but about one magnetic run in fifty ended in another state."}, "notes": ["A learned potential took the relaxation's first steps, and DFT finished it. No distortion of lower symmetry was looked for, except any that an order of spins or orbitals brings, so the crystal may be unstable against one.", "The hull is built from a list of measured and predicted phases of these elements, in the same method. Most of those were relaxed by a learned potential and then loosely by DFT, which in a few left the potential's cell as it was.", "The states at the Fermi level are averaged over about 0.1 eV.", "A label such as Al1 counts that element's sites, in the structure's order.", "The formation energy is relative to double hcp La, hcp Zn and fcc Al.", "Our list of phases has no other structure of this formula, so none was compared."], "values": {"formation_energy_eV_per_atom": -0.447, "energy_above_hull_meV_per_atom": 73, "cohesive_energy_eV_per_atom": 3.59, "band_gap_eV": 0.0, "states_at_fermi_level_per_eV_per_atom": 0.48, "unenhanced_sommerfeld_coefficient_mJ_per_K2_per_mol_of_atoms": 1.14, "density_g_per_cm3": 4.81, "volume_Å3_per_atom": 22.28, "magnetic_order": "none", "dimensions_of_bonding": 3, "is_polar": false, "nearest_neighbours_Å": {"Zn–Al": 2.49, "La–Zn": 3.24}, "neighbours": {"La": "4 Zn (2 at 3.24 and 2 at 3.41 Å) and 8 Al at 3.25 to 3.49 Å", "Zn": "5 Al at 2.49 to 2.68 Å and 4 La (2 at 3.24 and 2 at 3.41 Å)", "Al1": "2 Zn at 2.49 and 2.52 Å, 2 Al at 2.68 Å and 5 La (2 at 3.25, 1 at 3.31 and 2 at 3.42 Å)", "Al2": "3 Zn (1 at 2.58 and 2 at 2.68 Å), 4 Al (2 at 2.68 and 2 at 3.25 Å) and 3 La (1 at 3.44 and 2 at 3.49 Å)"}, "lowest_mixture_of_other_formulas": [{"formula": "LaZn2Al2", "space_group": "I4/mmm", "share_of_atoms": 0.625, "formation_energy_eV_per_atom": -0.507, "structure_is_from": "the Materials Project"}, {"formula": "LaAl2", "space_group": "Fd-3m", "share_of_atoms": 0.375, "formation_energy_eV_per_atom": -0.541, "structure_is_from": "the Materials Project"}], "energy_above_that_mixture_meV_per_atom": 73}, "structure": {"cell": {"a": 7.422, "b": 4.228, "c": 11.361}, "sites": [["La", "4c", 0.1416, 0.25, 0.1371], ["Zn", "4c", 0.0293, 0.25, 0.6552], ["Al", "4c", 0.1901, 0.25, 0.8471], ["Al", "4c", 0.1381, 0.25, 0.4398]], "relaxed_in": "r²SCAN", "before_relaxation": {"source": "a calculated one from the Alexandria database", "space_group": "Pnma", "cell": {"a": 7.227, "b": 4.411, "c": 11.137}, "sites": [["La", "4c", 0.1729, 0.25, 0.1356], ["Zn", "4c", 0.0029, 0.25, 0.6366], ["Al", "4c", 0.1485, 0.25, 0.8433], ["Al", "4c", 0.1887, 0.25, 0.4333]]}}, "notes_on_the_results": {"notes": ["No lower state came from starting with parallel or opposed spins."]}, "run_times": {"relaxation_and_ground_state": ["The learned potential PET-MAD, first guess at the structure, which DFT may not use (16 atoms): 9 s on 4 vCPUs (AMD EPYC).", "r²SCAN single point, 3 runs (16 atoms): from 17 s (135 k-points, light settings) to 27 s (24 k-points, spin-polarised) on 4 vCPUs (Intel Xeon), summing to 65 s.", "r²SCAN single point, 9 runs: from 7 s (16 atoms, 270 k-points) to 21 s (16 atoms, 135 k-points, spin-polarised, light settings) on 16 vCPUs, summing to 2.1 min.", "r²SCAN relaxation, 2 runs (16 atoms): 15 s (270 k-points, 5 steps) and 20 s (120 k-points, 8 steps) on 16 vCPUs.", "r²SCAN single point with band energies (16 atoms, 120 k-points, bands at 147 k-points): 19 s on 16 vCPUs (Intel Xeon).", "Together these used 53 vCPU-minutes."]}}